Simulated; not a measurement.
{"material": "amorphous SiO₂/largely crystalline HfO₂ with an oxide layer of 75% Li and 25% Eu", "family": "dipole layers between amorphous silica and largely crystalline hafnia", "design": {"dopant": "Li", "codopant": "Eu", "share": 25}, "added_cations_1e14_per_cm2": {"Eu": 1.81, "Li": 5.44}, "method": "Learned potentials made this structure. NEP89 quenched the two films, and PET-MAD relaxed them, and then, with every mass set to 25 u, melted the middle of the stack at 5000 K, held it at 3200 K for 4.5 ps, cooled it to 1400 K in 9 ps and then to 100 K, and relaxed it. r²SCAN in VASP at 420 eV (PAW, Γ point, dipole correction) then relaxed it for up to 12 steps, towards 0.12 eV/Å. Atoms tagged 0 stayed where the potentials put them, and those tagged 2 moved as one body. A threshold shift is the vacuum step of a blank, which is the same stack with a layer of HfO₂, less this stack's. The learned potential is poor for open 4f shells, so it melted Y in place of Eu, and only the DFT relaxation tells the two apart. There Eu is trivalent, with its 4f electrons held in the core, so their levels are left out of the gap. Our DFT code has no PAW file of Eu, Gd or Yb with 4f in the core, so VASP calculated these cells. The undoped ones are our DFT code's.", "check_against_measurements": "This method missed its check: for six elements, differences between mean shifts were 0.32 V off, where 0.25 was allowed and predicting no change gives 0.44. That supports a large change's direction, and not its size. The other quantities are unchecked. No measured shift was compared for Eu. No measured shift was compared for Li.", "limits": "There is no silicon channel, gate metal or fixed charge, and the layer was put at the interface by hand. The potentials have no explicit long-range electrostatics. PET-MAD's energies favour large dipoles more than r²SCAN's do, so it probably exaggerates differences between layers. The slab's free faces can set its gap. The melt's height is fixed by an assumed volume for each oxide, which the added thickness mostly repeats.", "note": "This is one small glass. Its step scatters from glass to glass by 0.6 to 1.2 V, depending on the layer, so only the mean of many is a prediction. A state's shares are of its weight inside VASP's PAW spheres, and another division would give other shares.", "zero_of_the_shifts": "The blank only adds HfO₂ to HfO₂, which should shift nothing, yet its vacuum step lies 0.26 ± 0.05 V from that of the stack with no layer, for an unknown cause. So the zero of these shifts is unsure by about that much, and those from the blank were mostly more negative than the measured ones.", "threshold_shift_of_all_cells_V": {"mean": -0.708, "standard_error": 0.075, "cells": 128, "mean_from_the_stack_with_no_layer": -0.443}, "r2SCAN": {"vacuum_step_hafnia_less_silica_eV": -0.691, "slab_gap_eV": 4.013, "highest_filled_state_shares": {"O": 0.86, "Si": 0.0, "Hf": 0.06, "Eu": 0.08, "Li": 0.0}, "lowest_empty_state_shares": {"O": 0.15, "Si": 0.0, "Hf": 0.85, "Eu": 0.0, "Li": 0.0}, "threshold_shift_V": -0.902, "largest_force_left_eV_per_angstrom": 0.342, "dopants": {"Eu": {"effective_coordination_number": 5.54, "oxygen_bond_angstrom": 2.33, "share_of_its_oxygens_on_Si": 0.67, "share_of_its_oxygens_on_Hf": 0.5}, "Li": {"effective_coordination_number": 3.02, "oxygen_bond_angstrom": 1.961, "share_of_its_oxygens_on_Si": 0.63, "share_of_its_oxygens_on_Hf": 0.42}}, "Si_O_Si_bridges": 43, "oxygens_on_one_Si": 11, "O_O_bonds": 0}, "structure_from_the_learned_potentials": {"cell_angstrom": [10.5, 10.5, 28.0], "elements": "O O O Si O O Si O O Si Si Si O O Si Si O Si O Si O Si Si Si O O Si O Si O O O Si Si O O Si O O Si O O Si O O O O O O O O O O Si O Si Si O O Si O O O O O O O O Si O O O O O O O Hf Hf Hf Hf Hf Hf O Hf O Hf O O O O Hf O Hf O O O Hf O O Hf O O O O O O Hf Hf O O O O Hf Hf O O O O O O O O O O Hf O O O O O Hf Hf Hf Hf O Hf O Hf O O O O O Hf O Eu Eu Li O Li Li Li O O O Li Li O", "tags": "10010000100000111011110111110010001010000100001011110011000110000111010121122221211111121222112222112211111121212121211121222121221122221212122111111111111111", "positions_angstrom": [[0.22, 0.732, 12.505], [1.394, 6.51, 7.499], [8.62, 4.161, 5.242], [0.315, 6.59, 11.216], [8.257, 10.079, 8.782], [5.277, 7.773, 5.714], [3.845, 8.242, 6.282], [9.301, 0.424, 6.68], [4.893, 8.584, 9.965], [4.896, 7.31, 8.992], [1.675, 0.043, 8.868], [8.517, 4.153, 8.37], [9.757, 8.275, 7.413], [2.667, 0.768, 7.83], [8.263, 10.063, 10.465], [6.986, 2.402, 11.184], [5.611, 2.334, 12.056], [6.628, 7.547, 6.568], [4.73, 5.959, 9.787], [3.039, 0.018, 11.791], [4.034, 2.359, 10.029], [8.324, 8.192, 15.622], [4.367, 3.67, 6.285], [5.513, 8.84, 11.418], [9.676, 9.591, 11.099], [10.192, 3.466, 10.749], [9.021, 4.42, 11.103], [0.618, 7.851, 12.162], [2.022, 5.938, 6.117], [6.277, 7.185, 8.134], [7.07, 9.208, 11.142], [3.202, 4.806, 6.15], [3.911, 0.792, 6.82], [8.727, 9.536, 7.331], [6.502, 2.696, 9.62], [3.847, 7.892, 7.886], [0.323, 9.501, 12.476], [3.892, 2.138, 5.862], [4.679, 3.568, 7.874], [0.535, 7.675, 8.22], [0.061, 2.708, 6.411], [7.793, 3.62, 11.869], [7.195, 4.681, 5.912], [7.486, 8.92, 6.5], [1.434, 8.998, 8.464], [0.747, 5.16, 5.4], [9.464, 6.998, 15.695], [3.81, 9.864, 6.039], [0.132, 7.042, 9.661], [7.951, 1.097, 11.044], [9.45, 5.848, 11.743], [3.038, 1.591, 12.33], [7.202, 4.192, 7.45], [10.064, 4.243, 6.062], [2.22, 5.906, 13.903], [2.078, 4.776, 12.785], [5.148, 2.332, 8.802], [7.341, 6.294, 5.851], [0.371, 0.977, 8.666], [4.067, 2.681, 11.642], [2.297, 0.07, 10.346], [2.702, 7.331, 5.527], [9.688, 4.899, 7.513], [8.979, 2.593, 8.486], [5.714, 4.137, 5.434], [1.28, 3.506, 13.406], [3.564, 4.141, 12.179], [8.152, 4.906, 9.722], [9.943, 1.676, 7.535], [1.537, 5.528, 11.43], [5.21, 1.019, 7.816], [4.602, 10.127, 11.895], [9.987, 0.94, 22.758], [9.986, 9.761, 19.041], [1.072, 1.38, 18.023], [1.238, 3.333, 20.742], [2.99, 4.75, 21.223], [1.237, 2.087, 22.33], [8.243, 7.332, 22.333], [9.939, 5.759, 17.442], [6.49, 4.751, 21.223], [8.026, 3.232, 18.622], [2.559, 1.017, 15.271], [8.364, 8.4, 18.647], [10.179, 7.228, 18.885], [1.192, 1.638, 13.994], [6.2, 5.88, 15.056], [8.249, 8.581, 20.751], [8.274, 4.344, 16.911], [1.239, 5.86, 20.943], [9.99, 9.996, 21.236], [1.241, 8.582, 20.75], [1.362, 3.286, 18.525], [8.093, 6.492, 18.192], [9.993, 8.628, 22.712], [2.989, 8.63, 22.706], [8.239, 2.085, 22.328], [2.987, 3.383, 22.698], [4.673, 10.036, 17.118], [6.592, 5.741, 16.95], [9.988, 3.381, 22.703], [4.738, 0.612, 20.939], [8.872, 9.313, 16.745], [10.409, 9.262, 14.056], [5.285, 7.645, 12.456], [2.93, 9.872, 19.088], [4.676, 8.707, 18.634], [3.347, 6.169, 17.227], [4.741, 5.864, 20.935], [3.518, 7.476, 15.731], [6.486, 3.381, 22.694], [2.999, 7.388, 18.81], [2.987, 9.998, 21.232], [2.879, 0.477, 17.135], [2.994, 6.187, 22.751], [5.169, 6.92, 17.908], [8.241, 0.608, 20.944], [9.982, 4.313, 19.098], [1.299, 6.721, 17.008], [6.296, 2.145, 18.363], [2.988, 0.942, 22.754], [6.982, 7.832, 16.517], [1.236, 0.61, 20.945], [4.736, 3.338, 20.74], [6.488, 9.999, 21.232], [6.583, 9.48, 19.062], [6.49, 6.188, 22.75], [2.917, 4.592, 19.011], [8.244, 3.333, 20.742], [8.241, 5.861, 20.939], [10.134, 0.398, 17.069], [4.787, 3.418, 18.597], [4.737, 2.088, 22.324], [4.742, 7.334, 22.33], [9.989, 6.186, 22.756], [9.99, 4.748, 21.228], [8.845, 1.692, 17.74], [1.24, 7.333, 22.334], [6.481, 4.603, 19.092], [6.492, 8.63, 22.703], [3.312, 2.237, 18.0], [4.74, 8.586, 20.747], [6.486, 0.941, 22.752], [1.274, 8.374, 18.595], [2.09, 9.661, 12.756], [5.522, 7.774, 14.65], [1.32, 7.64, 14.868], [6.346, 0.429, 17.732], [0.668, 4.118, 16.89], [10.299, 1.711, 10.905], [8.843, 10.314, 13.974], [9.588, 3.132, 16.039], [10.176, 1.451, 15.308], [1.322, 9.507, 16.876], [4.732, 4.611, 16.989], [6.169, 5.028, 9.126], [4.471, 6.008, 11.621], [7.657, 8.844, 14.323]]}, "structure_after_r2SCAN": {"cell_angstrom": [10.5, 10.5, 28.0], "elements": "O O O Si O O Si O O Si Si Si O O Si Si O Si O Si O Si Si Si O O Si O Si O O O Si Si O O Si O O Si O O Si O O O O O O O O O O Si O Si Si O O Si O O O O O O O O Si O O O O O O O Hf Hf Hf Hf Hf Hf O Hf O Hf O O O O Hf O Hf O O O Hf O O Hf O O O O O O Hf Hf O O O O Hf Hf O O O O O O O O O O Hf O O O O O Hf Hf Hf Hf O Hf O Hf O O O O O Hf O Eu Eu Li O Li Li Li O O O Li Li O", "tags": "10010000100000111011110111110010001010000100001011110011000110000111010121122221211111121222112222112211111121212121211121222121221122221212122111111111111111", "positions_angstrom": [[0.292, 0.865, 12.242], [1.394, 6.51, 7.499], [8.62, 4.161, 5.242], [0.304, 6.677, 11.202], [8.257, 10.079, 8.782], [5.277, 7.773, 5.714], [3.845, 8.242, 6.282], [9.301, 0.424, 6.68], [4.872, 8.642, 9.897], [4.896, 7.31, 8.992], [1.675, 0.043, 8.868], [8.517, 4.153, 8.37], [9.757, 8.275, 7.413], [2.667, 0.768, 7.83], [8.232, 10.113, 10.44], [6.985, 2.459, 11.175], [5.608, 2.419, 12.045], [6.628, 7.547, 6.568], [4.761, 5.981, 9.828], [3.016, 0.072, 11.791], [4.033, 2.361, 10.013], [8.394, 8.587, 15.31], [4.367, 3.67, 6.285], [5.481, 8.913, 11.344], [9.645, 9.635, 11.035], [10.203, 3.593, 10.631], [9.023, 4.505, 11.068], [0.587, 7.973, 12.122], [2.022, 5.938, 6.117], [6.277, 7.185, 8.134], [7.03, 9.266, 11.069], [3.202, 4.806, 6.15], [3.911, 0.792, 6.82], [8.727, 9.536, 7.331], [6.5, 2.734, 9.608], [3.847, 7.892, 7.886], [0.251, 9.649, 12.367], [3.892, 2.138, 5.862], [4.679, 3.568, 7.874], [0.535, 7.675, 8.22], [0.061, 2.708, 6.411], [7.824, 3.666, 11.84], [7.195, 4.681, 5.912], [7.486, 8.92, 6.5], [1.434, 8.998, 8.464], [0.747, 5.16, 5.4], [9.456, 7.32, 15.423], [3.81, 9.864, 6.039], [0.079, 7.077, 9.646], [7.928, 1.141, 11.027], [9.456, 5.912, 11.752], [3.02, 1.664, 12.275], [7.202, 4.192, 7.45], [10.064, 4.243, 6.062], [2.312, 6.046, 13.813], [2.132, 4.927, 12.7], [5.148, 2.332, 8.802], [7.341, 6.294, 5.851], [0.371, 0.977, 8.666], [4.065, 2.745, 11.609], [2.295, 0.058, 10.339], [2.702, 7.331, 5.527], [9.688, 4.899, 7.513], [8.979, 2.593, 8.486], [5.714, 4.137, 5.434], [1.25, 3.69, 13.246], [3.585, 4.218, 12.113], [8.13, 4.956, 9.696], [9.943, 1.676, 7.535], [1.569, 5.668, 11.353], [5.21, 1.019, 7.816], [4.588, 10.199, 11.864], [9.971, 1.322, 22.415], [9.963, 10.145, 18.733], [1.094, 1.756, 17.748], [1.222, 3.715, 20.399], [2.975, 5.132, 20.88], [1.222, 2.469, 21.987], [8.228, 7.714, 21.99], [9.913, 6.109, 17.156], [6.474, 5.133, 20.88], [8.017, 3.611, 18.297], [2.542, 1.368, 15.049], [8.332, 8.746, 18.297], [10.133, 7.63, 18.55], [1.149, 1.832, 13.776], [6.179, 6.364, 14.812], [8.233, 8.963, 20.407], [8.258, 4.717, 16.606], [1.224, 6.242, 20.6], [9.975, 10.378, 20.893], [1.226, 8.964, 20.407], [1.352, 3.663, 18.204], [8.088, 6.811, 17.95], [9.978, 9.01, 22.369], [2.973, 9.012, 22.363], [8.223, 2.467, 21.985], [2.972, 3.765, 22.355], [4.663, 10.377, 16.782], [6.6, 6.114, 16.67], [9.972, 3.763, 22.36], [4.723, 0.994, 20.596], [8.95, 9.677, 16.449], [10.279, 9.519, 13.922], [5.272, 7.726, 12.377], [2.938, 10.243, 18.772], [4.669, 9.076, 18.32], [3.338, 6.511, 16.995], [4.725, 6.246, 20.592], [3.451, 7.863, 15.535], [6.471, 3.763, 22.351], [3.014, 7.769, 18.524], [2.972, 10.38, 20.889], [2.869, 0.828, 16.893], [2.978, 6.569, 22.408], [5.173, 7.319, 17.565], [8.226, 0.99, 20.601], [9.975, 4.699, 18.786], [1.295, 7.03, 16.802], [6.295, 2.528, 17.996], [2.973, 1.324, 22.411], [7.109, 8.224, 16.319], [1.221, 0.992, 20.602], [4.721, 3.72, 20.396], [6.473, 10.381, 20.888], [6.562, 9.857, 18.734], [6.475, 6.57, 22.407], [2.912, 4.978, 18.675], [8.229, 3.715, 20.399], [8.226, 6.243, 20.596], [10.142, 0.752, 16.859], [4.789, 3.776, 18.27], [4.722, 2.47, 21.981], [4.726, 7.716, 21.986], [9.974, 6.568, 22.412], [9.975, 5.13, 20.884], [8.879, 2.109, 17.432], [1.225, 7.715, 21.991], [6.46, 4.963, 18.771], [6.476, 9.012, 22.36], [3.309, 2.617, 17.687], [4.724, 8.968, 20.404], [6.471, 1.323, 22.409], [1.266, 8.707, 18.3], [2.074, 9.738, 12.789], [5.473, 8.334, 14.558], [1.342, 7.914, 14.619], [6.322, 0.79, 17.371], [0.63, 4.457, 16.582], [10.303, 1.823, 10.667], [8.891, 10.817, 13.919], [9.555, 3.439, 15.766], [10.104, 1.688, 15.015], [1.324, 9.869, 16.625], [4.74, 4.991, 16.697], [6.168, 5.036, 9.104], [4.655, 6.04, 11.721], [7.625, 9.323, 14.104]]}, "run_times": ["melt and quench of 2 cells with the learned potential PET-MAD, 64 runs (158 atoms): 2,385 to 8,023 s each on 4 vCPUs (AMD EPYC, Intel Xeon).", "r²SCAN relaxation in VASP, 128 runs (158 atoms): 841 to 3,343 s each on 16 vCPUs (AMD EPYC, Intel Xeon).", "HSE06 single point in VASP, 4 runs (158 atoms): 1,158 to 1,667 s each on 16 vCPUs (AMD EPYC, Intel Xeon)."]}